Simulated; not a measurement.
{"formula": "BaAgAuSiTe4", "space_group": "C2", "property": "lattice thermal conductivity", "of": {"temperature_K": 600}, "method": {"name": "the phonons' Boltzmann equation with three-phonon, four-phonon and isotope scattering, and wave-like tunnelling between branches, on forces from r²SCAN+rVV10", "program": "The DFT code, phono3py 4.13 and FourPhonon 1.3, with our own scripts for the force constants", "known_error": "In our tests near 300 K, some in PBEsol, crystals that were too anharmonic for this method or had imaginary modes came out at 0.3 to 4 times the measured value."}, "notes": ["Ag and Au are ordered here on sites with like surroundings, over which a real sample may mix them at random. The conductivity is the ordered model's. Scattering by disorder is left out, so the disordered alloy's may be several times lower, above all where it mixes unlike masses.", "An element's sites are numbered in the order in which the structure lists them.", "Wavevectors q are in the reciprocal axes of the conventional cell.", "The values leave out spin–orbit coupling.", "The remaining notes are on the crystal's structure and ground state.", "r²SCAN+rVV10 puts Cu's and Ag's filled d levels too high, so such a compound's gap is typically 0.6 to 1.1 eV too narrow, and can close."], "caution": "Some of these results are doubtful; see the notes after them.", "values": {"conductivity_W_per_m_K": null}, "structure": {"cell": {"a": 10.66, "b": 8.776, "c": 7.334, "beta": 131.82}, "sites": [["Ag", "2a", 0, 0, 0], ["Ba", "2b", 0, 0.6621, 0.5], ["Au", "2a", 0, 0.3273, 0], ["Si", "2b", 0, 0.1592, 0.5], ["Te", "4c", 0.1858, 0.3233, 0.8836], ["Te", "4c", 0.1899, -0.0048, 0.494]], "relaxed_in": "r²SCAN+rVV10", "starting_structure": "a calculated one from the Open Quantum Materials Database"}, "ground_state": {"method": "r²SCAN+rVV10", "program": "dft", "energy_above_hull_meV_per_atom": 33, "magnetic_order": "none"}, "notes_on_the_results": {"notes": ["The conductivity isn't settled, since in displacements as large as thermal motion's at 600 K the cubic forces are 33.0% of the harmonic ones, and we trust force constants of the lattice at rest only up to 30%. The fitted force constants give no imaginary phonon.", "Its phonons' widths are on average 49.1% of their frequencies, counting none as over 100%, where we trust this perturbation theory only up to 8%. Without four-phonon scattering, whose calculated rates are unsure once they are so high, the mean width would be 15.5%. The solution itself came to 0.19 W/(m K), as a mean over directions. That and the figures below may be far off, and count as no values. In our tests, crystals that were too anharmonic mostly came out at 0.4 to 0.9 times their measured conductivities, but CuI at 4 times. The force constants were fitted to the forces in 178 randomly displaced supercells, with Born charges found by perturbation theory with r²SCAN.", "By direction, the solution came to 0.24 W/(m K) along a, 0.15 along b and 0.26 along c, and its principal values are 0.15, 0.17 and 0.26. The lowest lies along b.", "The heat capacity is 1.28 MJ/(m³ K). In displacements as large as classical thermal motion's, the cubic forces are 33% of the harmonic ones. The strongest bonds set that figure, which says little of a loosely held atom. Over all the modes, most of which carry little heat, the phonons' widths are on average 49.1% of their frequencies, and would be 15.5% without four-phonon scattering. Four-phonon collisions make 58% of the scattering of those that carry the heat.", "Half of the heat is carried by phonons below 57 cm⁻¹, and nine tenths below 102, in a spectrum that reaches 366 and whose widest gap runs from 177 to 330. Half is carried by free paths of over 0.24 nm, in modes that hold 8.6% of the heat capacity. Half is carried by phonons that are faster than 0.83 km/s, and half by those that live longer than 0.31 ps. These medians follow whichever modes still carry the heat, so more scattering can raise them.", "By frequency, in steps of 20 cm⁻¹ from zero, the shares of the heat are 4, 18, 32, 21, 13 and 8%, with 4% above 120. By branch, counted from the lowest at each wavevector, the first 6 carry 2, 1, 2, 6, 12 and 11%, and the other 18 together 65%.", "These are the 8 modes with the largest shares of the heat on this mesh of 1,386 wavevectors, each with its number of equivalent wavevectors, its frequency, speed and lifetime, and their joint share: branch 3 at q = (1/7, 1/9, 0), ×4, 13 cm⁻¹, 1.8 km/s, 0.56 ps, 0.5%; branch 8 at q = (4/7, 1/9, −6/11), ×4, 57 cm⁻¹, 1.4 km/s, 0.76 ps, 0.3%; branch 8 at q = (3/7, 1/9, −3/11), ×4, 50 cm⁻¹, 1.8 km/s, 0.45 ps, 0.3%; branch 9 at q = (1/7, 2/3, −1/11), ×4, 70 cm⁻¹, 1.7 km/s, 0.52 ps, 0.3%; branch 9 at q = (1/7, 2/3, 0), ×4, 71 cm⁻¹, 1.7 km/s, 0.47 ps, 0.3%; branch 9 at q = (0, 2/3, 1/11), ×4, 71 cm⁻¹, 1.7 km/s, 0.48 ps, 0.3%; branch 1 at q = (1/7, 0, −1/11), ×2, 5 cm⁻¹, 1.3 km/s, 0.94 ps, 0.3%; branch 5 at q = (3/7, 1/9, −4/11), ×4, 35 cm⁻¹, 1.9 km/s, 0.35 ps, 0.2%. The modes nearest Γ also stand for the longer waves that the mesh misses, so their shares, and those of the lowest frequencies, depend on the mesh. The four-phonon rates are sampled at random, so the lifetime and share of a mode that is scattered mostly that way can be far off.", "It would be 45% higher without four-phonon scattering, the same with one isotope of each element, and the same by relaxation times, which treat every collision as resisting the flow. Tunnelling between modes gives 86% of it, or 0.17 W/(m K), which is left out of the shares of the heat above. In grains of 100 nm, whose walls scatter every phonon, it is 0.19 W/(m K), or 100% as much. That includes 0.17 W/(m K) of tunnelling, which was calculated again with the walls' scattering added to the modes' widths. Of the heat in those grains, tunnelling aside, half is carried below 57 cm⁻¹ and nine tenths below 102, and the lowest three branches carry 6%. With tunnelling, the conductivity within such a grain is 0.24 W/(m K) along a, 0.15 along b and 0.26 along c. Tunnelling isn't calculated again for the mean values without four-phonon scattering and with one isotope of each element, but is held at 0.17 W/(m K).", "By the fitted force constants, the lowest optical mode at Γ is 12 cm⁻¹, with 35% of its kinetic energy on Ag, 28% on Te (19% on Te2), 20% on Ba and 16% on Au; and the lowest mode of the waves that double the cell, at the zone-boundary point q = (1, 0, 0), is 11 cm⁻¹, with 62% of its kinetic energy on Ag, 26% on Au and 12% on Te. Under 40 cm⁻¹ the fit can be off by tens of cm⁻¹, and can hide a weak instability. A mode can be low because its atoms are heavy, so these shares needn't show which atom is held most loosely.", "At 600 K its phonons are strongly damped. Heat then also shifts their frequencies, which is left out, and can change the value by a third or more.", "In its harmonic spectrum, by frozen waves, a mode at Γ or on the zone's boundary is too soft, beside the calculation's noise, to be sure of its frequency or that it's real."]}, "run_times": {"this_property": ["Drawing of randomly displaced supercells: 1 s on 4 vCPUs (AMD EPYC).", "r²SCAN+rVV10 single point, 182 runs: from 10 s (24 atoms, 18 k-points) to 51 s (40 atoms, 24 k-points) on 16 vCPUs (AMD EPYC), summing to 81 min.", "r²SCAN DFPT permittivity and Born charges with their ground state (8 atoms, 180 k-points, 9×9×9 k-mesh for the density and further k-points of its own for the field's response): 2.4 min on 16 vCPUs (AMD EPYC).", "phono3py and FourPhonon, phonon Boltzmann transport with three-phonon scattering and randomly sampled four-phonon processes, after a fit of force constants to given forces (8 atoms, 1,386 three-phonon q-points): 6.3 min on 16 vCPUs (AMD EPYC).", "Together these used 24 vCPU-hours."]}}